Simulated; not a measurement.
{"formula": "Ba8AuGe2", "space_group": "C2/m", "property": "orbital make-up of the electronic states", "method": {"name": "r²SCAN, with Löwdin's projections of the states", "program": "our DFT code", "known_error": "In our tests on 61 crystals, our DFT code and VASP agreed within 0.05 eV on a centre and 1 point on a share nine times in ten, but another choice of orbitals often changes a share by 10 to 60% of itself, and typically moves a centre by 0.1 eV, or by 0.3 for an early metal's d and 0.7 for a metal's p."}, "notes": ["Our DFT code projects the states on free atoms' orbitals, made orthogonal by Löwdin's method, and our own script averages over energy, so counts and shares are approximate.", "The values leave out spin–orbit coupling."], "caution": "Some of these results are doubtful; see the notes after them.", "structure": {"cell": {"a": 21.978, "b": 5.475, "c": 7.977, "beta": 102.27}, "sites": [["Ba", "4i", 0.0911, 0, 0.4306], ["Ba", "4i", 0.1671, 0, 0.9659], ["Ba", "4i", 0.2855, 0, 0.672], ["Ba", "4i", 0.4565, 0, 0.1901], ["Au", "2a", 0, 0, 0], ["Ge", "4i", 0.3068, 0, 0.2725]], "relaxed_in": "r²SCAN", "starting_structure": "a calculated one from the Alexandria database"}, "values": {"filled_shells": null, "shares_at_the_fermi_level_percent": null}, "ground_state": {"method": "r²SCAN", "program": "our DFT code", "energy_above_hull_meV_per_atom": 66, "magnetic_order": "ferromagnetic", "kind_of_order_is_decided_in_this_method": false}, "notes_on_the_results": {"notes": ["A run for this analysis departs from the ground state's: a moment differs by 0.47 μB. So one of the two isn't converged, or they are in different states. For that reason its figures, which follow, don't count as the crystal's values. Filled states per atom, of the shells that this analysis covers, with their centre, and in brackets their mean energies around the 10% and the 90% mark: Ba 5p, 6.0 electrons at −14.59 eV (−14.96 to −14.24); Au 5d, 9.8 electrons at −4.49 eV (−4.61 to −4.38); Ge 4s, 1.8 electrons at −7.59 eV (−7.72 to −7.24); Ge 4p, 4.3 electrons at −1.45 eV (−2.30 to −0.79). Energies are from the Fermi level, and states are counted down to −12 eV, or −17 for Ba 5p, Ge 4s and Ge 4p. A shell may have gaps between its marks, and a little weight in a distant band can pull either one far out.", "A run for this analysis departs from the ground state's: a moment differs by 0.47 μB. So one of the two isn't converged, or they are in different states. For that reason its figures, which follow, don't count as the crystal's values. States at the Fermi level, per eV and per atom of each element: Ba 5d 0.610, Au 5d 0.055, Ge 4s 0.011 and Ge 4p 0.148. So the states there are 79% Ba 5d, 1% Au 5d, 5% Ge 4p and 15% in other orbitals. The d shell of Ba is wide enough to take in part of its neighbours' states, so its share can be too high. All the states, of both spins, per eV and atom: 0.562 at the Fermi level. Below it they average 0.548 over 0.3 eV and 0.772 over 1.5 eV, and above it 0.941 and 1.254. Within 1.5 eV of the Fermi level, and averaged over about 0.1 eV, that density is highest (1.63) at +1.05 eV. It is lowest (0.45) at −0.90 eV.", "The remaining notes are on the crystal's structure and ground state.", "The magnetic order is undecided, since a rougher run with opposed spins, which are slight within the atomic spheres, ended near or below parallel spins and wasn't followed up. DFT often gives a metal weak moments that the real one lacks, so this one's may not be real."]}, "run_times": {"this_property": ["Our DFT code, r²SCAN single point with density of states, 6 runs (11 atoms, 1,521-point k-mesh for the density of states, spin-polarised): from 11 min (245 k-points) to 26 min (700 k-points) on 16 vCPUs (AMD EPYC), summing to 1.9 h.", "Of these, the runs added for the analysis of the shells (methods run: r²SCAN) used 13 vCPU-hours.", "Of these, the runs added for the analysis of the Fermi level (methods run: r²SCAN) used 18 vCPU-hours.", "A calculation may also rest on runs that weren't added for it."]}}